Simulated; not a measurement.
{"formula": "ErPdGa", "space_group": "Pnma", "property": "orbital make-up of the electronic states", "method": {"name": "r²SCAN, with Löwdin's projections of the states", "program": "our DFT code", "known_error": "In our tests on 61 crystals, our DFT code and VASP agreed within 0.05 eV on a centre and 1 point on a share nine times in ten, but another choice of orbitals often changes a share by 10 to 60% of itself, and typically moves a centre by 0.1 eV, or by 0.3 for an early metal's d and 0.7 for a metal's p."}, "notes": ["Our DFT code projects the states on free atoms' orbitals, made orthogonal by Löwdin's method, and our own script averages over energy, so counts and shares are approximate.", "A shell's centre is the mean energy of the middle 80% of its filled states, over all its element's atoms, and its marks are the means around their 10% and 90% points. Its count includes its share of the bonds, so a formally empty shell has one too.", "Energies are from the Fermi level, and states are counted down to −12 eV, or −17 for Er 5d, Ga 4s and Ga 4p. A shell may have gaps between its marks, so its centre is a mean and needn't be a level. Weight in a distant band can pull a mark far out, and the centre too.", "Densities of states are of both spins, and are converged to about 5%, except beside narrow peaks and in dips. Those at the Fermi level are averaged over about 0.1 eV, so beside a steep edge they take in its tail.", "The rest of the states lies in shells that aren't named, such as most elements' outer s, or in no orbital, as between the atoms. Most metals' empty p shells aren't projected on, so their neighbours' counts and shares take in part of that weight.", "The d shell of Er is wide enough to take in part of the neighbours' states, so its weight in the filled states and at the Fermi level can be too high.", "The remaining notes are on the crystal's structure and ground state.", "Er is calculated as trivalent, with its 4f electrons held in the core, so their moment and levels are left out. Its PAW file is pslibrary's, regenerated with an added f projector that was set by agreement with VASP."], "caution": "The crystal's structure or ground state is in some doubt; see the notes after the results.", "values": {"filled_shells": {"Er 5d": {"electrons_per_atom": 2.0, "centre_eV": -2.6, "lower_mark_eV": -6.4, "upper_mark_eV": -0.4}, "Pd 4d": {"electrons_per_atom": 9.2, "centre_eV": -3.65, "lower_mark_eV": -4.7, "upper_mark_eV": -2.5}, "Ga 4s": {"electrons_per_atom": 1.2, "centre_eV": -6.69, "lower_mark_eV": -8.3, "upper_mark_eV": -2.0}, "Ga 4p": {"electrons_per_atom": 2.3, "centre_eV": -2.56, "lower_mark_eV": -5.2, "upper_mark_eV": -0.4}}, "states_at_the_fermi_level_per_eV_per_atom": 0.52, "mean_states_per_eV_per_atom_in_ranges_from_the_fermi_level": {"−1.5 to 0 eV": 0.5, "−0.3 to 0 eV": 0.51, "0 to 0.3 eV": 0.51, "0 to 1.5 eV": 0.54}, "shares_at_the_fermi_level_percent": {"Ga 4p": 39, "Er 5d": 37, "Pd 4d": 12, "Ga 4s": 3, "the rest": 9}, "states_at_the_fermi_level_per_eV_per_atom_of_its_element": {"Er 5d": 0.59, "Pd 4d": 0.19, "Ga 4s": 0.042, "Ga 4p": 0.62}}, "structure": {"cell": {"a": 6.841, "b": 4.418, "c": 7.55}, "sites": [["Er", "4c", 0.0155, 0.25, 0.2007], ["Pd", "4c", 0.2816, 0.25, 0.9054], ["Ga", "4c", 0.1795, 0.25, 0.577]], "relaxed_in": "r²SCAN", "starting_structure": "a calculated one from the Materials Project"}, "ground_state": {"method": "r²SCAN", "program": "our DFT code", "energy_above_hull_meV_per_atom": 0, "magnetic_order_without_4f_moments": "none"}, "notes_on_the_results": {"notes": ["Within 1.5 eV of the Fermi level the density of states, per eV and atom and averaged over about 0.1 eV, is highest (0.75) at +1.45 eV. Within 1.5 eV of the Fermi level it is lowest (0.29) at the lower end of that range.", "The remaining notes are on the crystal's structure and ground state.", "Learned potentials relaxed some other structures of this formula and put them higher, and DFT didn't calculate them, so one may still be lower."]}, "run_times": {"this_property": ["Our DFT code, r²SCAN single point with density of states (12 atoms, 200 k-points, 1,350-point k-mesh for the density of states): 44 s on 16 vCPUs (AMD EPYC)."]}}